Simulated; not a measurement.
{"formula": "BaIrSn", "space_group": "P2_1/c", "property": "plasma frequency and Fermi velocity", "method": {"name": "r²SCAN", "program": "The DFT code and BoltzTraP2 26.3.1", "known_error": "In our tests on 28 metals, its plasma frequencies missed the measured ones by 13% in the median and were mostly too high, most of all in the magnets Fe and FeSn, at 1.7 and 2.6 times the measured."}, "notes": ["BoltzTraP2 interpolated the bands from 1210 irreducible k-points. The sums over the Fermi surface are at 300 K, without spin–orbit coupling. The plasma frequency is Drude's, unscreened. All electrons are taken to have one mean free path λ, which isn't calculated. Correlations that make electrons heavier are left out."], "values": {"plasma_frequency_eV": 1.9, "rms_fermi_velocity_1e5_m_per_s": 2.88, "resistivity_times_mean_free_path_1e-16_ohm_m2": 42.0, "lowest_plasma_frequency_eV": 1.52, "highest_plasma_frequency_eV": 2.22, "resistivity_times_mean_free_path_along_best_axis_1e-16_ohm_m2": 32.3, "resistivity_times_mean_free_path_along_worst_axis_1e-16_ohm_m2": 62.6}, "structure": {"cell": {"a": 6.845, "b": 7.192, "c": 8.659, "beta": 123.36}, "sites": [["Ba", "4e", 0.2018, 0.1355, 0.415], ["Ir", "4e", 0.379, 0.6096, 0.3307], ["Sn", "4e", 0.3016, 0.6396, 0.5932]], "relaxed_in": "r²SCAN", "starting_structure": "a calculated one from the Alexandria database"}, "ground_state": {"method": "r²SCAN", "program": "dft", "energy_above_hull_meV_per_atom": 30, "magnetic_order": "none"}, "notes_on_the_results": {"notes": ["The plasma frequency is 2.22 eV along b, 1.89 at 8° from c and 1.52 at 8° from the normal to the bc plane, with a root mean square of 1.90. On their own k-mesh, these sums have 0.49 states per eV and atom at the Fermi level.", "The resistivity times λ is 32.3 × 10⁻¹⁶ Ω m² along b, 40.8 at 4° from c and 62.6 at 4° from the normal to the bc plane, with a harmonic mean of 42.0.", "The remaining notes are on the crystal's structure and ground state.", "Another structure of this formula, one from Alexandria in space group C2/m, lies 8 meV per atom below the crystal."]}, "run_times": {"this_property": ["r²SCAN single point with band energies, 7 runs (12 atoms, 126 k-points): from 22 s (bands at 66 k-points) to 1.8 min (bands at 1,210 k-points) on 16 vCPUs (Intel Xeon), summing to 5.5 min.", "BoltzTraP2, band interpolation and Boltzmann transport, 4 runs (12 atoms): from 2 s (6 bands, 66 irreducible k-points) to 6 s (7 bands, 1,210 irreducible k-points) on 4 vCPUs (AMD EPYC), summing to 12 s.", "Together these used 89 vCPU-minutes."]}}